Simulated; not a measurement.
{"series": "Crystals in P6_3/mmc with 2 La, 2 Pd and 2 X in the primitive cell: Hall coefficients", "what_changes": "the element X, and at times its site or the structure's type", "about": "These values are gathered from the members' own records, and the series may have further members that aren't given here. A pair of members is compared in the methods that have both. The methods disagree on it if two put it in opposite orders, each by more than any stated margin, and it's otherwise too close to tell if one is within that margin. Signs are counted likewise. A percentage is null where the mean size is within the margin. Agreement between methods doesn't show that they're right.", "quantities": [{"quantity": "the mean weak-field Hall coefficient at 295 K, for equal mean free paths, in 1e-10 m³/C", "methods_and_checks": ["Plane-wave PAW DFT, on perfect crystals at zero pressure, some of which may really be disordered, or stable only at another pressure or temperature. The main method is r²SCAN. Every method takes the main one's 0 K lattice. The transport is semiclassical, and the scattering isn't calculated: all states are assumed to have equal paths. The mean is a third of the Hall tensor's trace, and is negative for electrons. Our Hall coefficients missed their lab check, which was fixed beforehand for equal paths. In 15 nonmagnetic compounds at room temperature, two of them silicides and none an aluminide, the main method's differed from the measured ones by a median 59%, with one sign wrong, and 5 of 14 elements' signs were wrong too. For equal times the compounds' differed by 57%, with no sign wrong. With the phonons' own scattering they differed by 39%, with no sign wrong, in the 14 that gave a value. Most of the measurements are of films or were read off figures, and three doubtful ones were left out. Other studies of three of our worst misses, which we looked for only afterwards, differ from those used by up to tenfold and lie nearer to ours, so these figures may overstate our errors up to twofold."], "members": [{"member": "LaPdP (P6_3/mmc)", "note": "The mean Hall coefficient's sign depends on the scattering: r²SCAN's for equal paths is the opposite of that for equal times, and so may be wrong. In r²SCAN its bands' parts of the mean Hall coefficient for equal paths nearly cancel, so unequal scattering could change even its sign. In r²SCAN its ρλ differs 2.9-fold between directions, so a polycrystal's Hall coefficient can lie far from this mean.", "r²SCAN": -10.3, "PBEsol": -8.04, "LAK": -12.5, "HSE06": -13.4, "r²SCAN with spin–orbit coupling": -10.3}, {"member": "LaPdAs (P6_3/mmc)", "note": "In LAK and HSE06 its Fermi surface is small, so a slight shift of its bands or slight doping could change these values greatly. The mean Hall coefficient's sign depends on the scattering: r²SCAN's for equal paths is the opposite of that for equal times, and so may be wrong. In r²SCAN its bands' parts of the mean Hall coefficient for equal paths nearly cancel, so unequal scattering could change even its sign. In r²SCAN its ρλ differs 3.7-fold between directions, so a polycrystal's Hall coefficient can lie far from this mean.", "r²SCAN": -13.8, "PBEsol": -7.44, "LAK": -1.89, "HSE06": -3.16, "r²SCAN with spin–orbit coupling": -13.8}, {"member": "LaPdSb (P6_3/mmc)", "note": "Dispersion may matter to its structure, and was left out, so any weakly bound layers or chains may lie too far apart. In r²SCAN and HSE06 its Fermi surface is small, so a slight shift of its bands or slight doping could change these values greatly. In r²SCAN its bands' parts of the mean Hall coefficient for equal paths nearly cancel, so unequal scattering could change even its sign. In r²SCAN its ρλ differs 2.8-fold between directions, so a polycrystal's Hall coefficient can lie far from this mean. In r²SCAN, PBEsol and LAK the Hall tensor's terms change sharply with energy, which our row of energies may not resolve, so at 295 K it may be 10% off or more.", "PBEsol": -2.75, "LAK": 8.4, "HSE06": 8.76, "r²SCAN with spin–orbit coupling": 16.6}]}, {"quantity": "the mean weak-field Hall coefficient at 295 K, for equal relaxation times, in 1e-10 m³/C", "methods_and_checks": ["Plane-wave PAW DFT, on perfect crystals at zero pressure, some of which may really be disordered, or stable only at another pressure or temperature. The main method is r²SCAN. Every method takes the main one's 0 K lattice. The transport is semiclassical, and the scattering isn't calculated: all states are assumed to have equal times. The mean is a third of the Hall tensor's trace, and is negative for electrons. Our Hall coefficients missed their lab check, which was fixed beforehand for equal paths. In 15 nonmagnetic compounds at room temperature, two of them silicides and none an aluminide, the main method's differed from the measured ones by a median 59%, with one sign wrong, and 5 of 14 elements' signs were wrong too. For equal times the compounds' differed by 57%, with no sign wrong. With the phonons' own scattering they differed by 39%, with no sign wrong, in the 14 that gave a value. Most of the measurements are of films or were read off figures, and three doubtful ones were left out. Other studies of three of our worst misses, which we looked for only afterwards, differ from those used by up to tenfold and lie nearer to ours, so these figures may overstate our errors up to twofold."], "members": [{"member": "LaPdP (P6_3/mmc)", "note": "The mean Hall coefficient's sign depends on the scattering: r²SCAN's for equal paths is the opposite of that for equal times, and so may be wrong. In r²SCAN its bands' parts of the mean Hall coefficient for equal paths nearly cancel, so unequal scattering could change even its sign. In r²SCAN its ρλ differs 2.9-fold between directions, so a polycrystal's Hall coefficient can lie far from this mean.", "r²SCAN": 35.4, "PBEsol": 27.3, "LAK": 50.7, "HSE06": 66.9, "r²SCAN with spin–orbit coupling": 34.0}, {"member": "LaPdAs (P6_3/mmc)", "note": "In LAK and HSE06 its Fermi surface is small, so a slight shift of its bands or slight doping could change these values greatly. The mean Hall coefficient's sign depends on the scattering: r²SCAN's for equal paths is the opposite of that for equal times, and so may be wrong. In r²SCAN its bands' parts of the mean Hall coefficient for equal paths nearly cancel, so unequal scattering could change even its sign. In r²SCAN its ρλ differs 3.7-fold between directions, so a polycrystal's Hall coefficient can lie far from this mean.", "r²SCAN": 175.0, "PBEsol": 118.0, "LAK": 258.0, "HSE06": 293.0, "r²SCAN with spin–orbit coupling": 171.0}, {"member": "LaPdSb (P6_3/mmc)", "note": "Dispersion may matter to its structure, and was left out, so any weakly bound layers or chains may lie too far apart. In r²SCAN and HSE06 its Fermi surface is small, so a slight shift of its bands or slight doping could change these values greatly. In r²SCAN its bands' parts of the mean Hall coefficient for equal paths nearly cancel, so unequal scattering could change even its sign. In r²SCAN its ρλ differs 2.8-fold between directions, so a polycrystal's Hall coefficient can lie far from this mean. In r²SCAN, PBEsol and LAK the Hall tensor's terms change sharply with energy, which our row of energies may not resolve, so at 295 K it may be 10% off or more.", "r²SCAN": 235.0, "PBEsol": 129.0, "LAK": 207.0, "HSE06": 269.0, "r²SCAN with spin–orbit coupling": 235.0}], "agreement": {"margin": 0.05, "all methods": {"on_each_member's_sign": {"agree": 3, "disagree": 0}, "on_each_pair's_order": {"agree": 2, "disagree": 1}}, "PBEsol against r²SCAN": {"on_each_member's_sign": {"agree": 3, "disagree": 0}, "on_each_pair's_order": {"agree": 3, "disagree": 0}, "mean_difference": -57.0, "mean_absolute_difference_as_percent_of_the_mean_size": 38.4, "mean_absolute_difference_in_changes_between_members_as_percent_of_their_mean_size": 49.0}, "LAK against r²SCAN": {"on_each_member's_sign": {"agree": 3, "disagree": 0}, "on_each_pair's_order": {"agree": 2, "disagree": 1}, "mean_difference": 23.4, "mean_absolute_difference_as_percent_of_the_mean_size": 28.4, "mean_absolute_difference_in_changes_between_members_as_percent_of_their_mean_size": 55.6}, "HSE06 against r²SCAN": {"on_each_member's_sign": {"agree": 3, "disagree": 0}, "on_each_pair's_order": {"agree": 2, "disagree": 1}, "mean_difference": 61.2, "mean_absolute_difference_as_percent_of_the_mean_size": 41.2, "mean_absolute_difference_in_changes_between_members_as_percent_of_their_mean_size": 43.3}, "r²SCAN with spin–orbit coupling against r²SCAN": {"on_each_member's_sign": {"agree": 3, "disagree": 0}, "on_each_pair's_order": {"agree": 3, "disagree": 0}, "mean_difference": -1.8, "mean_absolute_difference_as_percent_of_the_mean_size": 1.2, "mean_absolute_difference_in_changes_between_members_as_percent_of_their_mean_size": 2.0}}}, {"quantity": "the transverse magnetoresistance at 295 K, in 10 T and for a path of 10 nm, in %", "methods_and_checks": ["Plane-wave PAW DFT, on perfect crystals at zero pressure, some of which may really be disordered, or stable only at another pressure or temperature. The main method is r²SCAN. Every method takes the main one's 0 K lattice. The transport is semiclassical, and the scattering isn't calculated: all states are assumed to have equal paths. It's a mean over three axes at right angles, and has no lab check."], "members": [{"member": "LaPdP (P6_3/mmc)", "r²SCAN": 0.96, "PBEsol": 0.92, "LAK": 1.1, "HSE06": 1.2, "r²SCAN with spin–orbit coupling": 0.96}, {"member": "LaPdAs (P6_3/mmc)", "note": "In LAK and HSE06 its Fermi surface is small, so a slight shift of its bands or slight doping could change these values greatly.", "r²SCAN": 2.1, "PBEsol": 2.0, "LAK": 2.5, "HSE06": 2.5, "r²SCAN with spin–orbit coupling": 2.1}, {"member": "LaPdSb (P6_3/mmc)", "note": "Dispersion may matter to its structure, and was left out, so any weakly bound layers or chains may lie too far apart. In r²SCAN and HSE06 its Fermi surface is small, so a slight shift of its bands or slight doping could change these values greatly.", "r²SCAN": 2.7, "PBEsol": 2.5, "LAK": 2.3, "HSE06": 2.8, "r²SCAN with spin–orbit coupling": 3.1}], "agreement": {"margin": 0.01, "all methods": {"on_each_member's_sign": {"agree": 3, "disagree": 0}, "on_each_pair's_order": {"agree": 2, "disagree": 1}}, "PBEsol against r²SCAN": {"on_each_member's_sign": {"agree": 3, "disagree": 0}, "on_each_pair's_order": {"agree": 3, "disagree": 0}, "mean_difference": -0.113, "mean_absolute_difference_as_percent_of_the_mean_size": 5.9, "mean_absolute_difference_in_changes_between_members_as_percent_of_their_mean_size": 9.2}, "LAK against r²SCAN": {"on_each_member's_sign": {"agree": 3, "disagree": 0}, "on_each_pair's_order": {"agree": 2, "disagree": 1}, "mean_difference": 0.0467, "mean_absolute_difference_as_percent_of_the_mean_size": 16.3, "mean_absolute_difference_in_changes_between_members_as_percent_of_their_mean_size": 46.0}, "HSE06 against r²SCAN": {"on_each_member's_sign": {"agree": 3, "disagree": 0}, "on_each_pair's_order": {"agree": 3, "disagree": 0}, "mean_difference": 0.247, "mean_absolute_difference_in_changes_between_members_as_percent_of_their_mean_size": 17.2}, "r²SCAN with spin–orbit coupling against r²SCAN": {"on_each_member's_sign": {"agree": 3, "disagree": 0}, "on_each_pair's_order": {"agree": 3, "disagree": 0}, "mean_difference": 0.133, "mean_absolute_difference_as_percent_of_the_mean_size": 6.9, "mean_absolute_difference_in_changes_between_members_as_percent_of_their_mean_size": 23.0}}}]}